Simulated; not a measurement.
{"formula": "TmMnGe", "space_group": "P-62m", "property": "optical response and colour of a metal", "method": {"name": "r²SCAN", "program": "our DFT code", "known_error": "In our tests on 21 metals, its reflectance near 633 nm missed the measured one by 4 percentage points in the median, but by 19 to 28 in copper, TiN and AuAl₂, and in an earlier test by 38 in VN."}, "notes": ["The spectrum is that of independent particles, without local fields or spin–orbit coupling. The free electrons' damping isn't calculated, but taken as 0.1 eV. The transitions between bands are smeared by 0.1 eV, and their lifetimes, which would smooth peaks and dips, are left out.", "A reflectance is a flat surface's at normal incidence, and the colour is that of its mirror reflection in daylight. They and ε are means over polarisations. The film is free-standing and has that mean ε, and the sunlight is AM1.5G. The sphere is far smaller than the wavelength, and a value for a range is a mean over photon energy.", "These are the figures of the magnetic order that is given, and can change much with that order. The plasma energy and colour can be far off if the moments are false. Its magnetic order, with its orbitals, has less symmetry than the structure, and so adds to any difference between polarisations. Domains, or warmth, would average that part out. The 4f electrons of Tm are held in the core, so every transition from or to them is missing.", "The lowest plasmon is taken as the first energy at which ε₁ rises through zero with an ε₂ under 2, or under 5 if that zero is sharp. The strongest peak of energy loss can lie far higher. Over 8 eV ε₁ often grazes zero, so the plasmon can be many eV wide, and another zero could have counted. Its energy hasn't been tested against measurement.", "The remaining notes are on the crystal's structure and ground state.", "A real form can lie above another if it is made at high pressure or temperature. DFT can also misrank two forms, as r²SCAN puts rutile above anatase, and hcp Co above bcc.", "Tm is calculated as trivalent, with its 4f electrons held in the core, so their moment and levels are left out. Its PAW file is pslibrary's, regenerated with an added f projector that was set by agreement with VASP.", "r²SCAN can give a metal moments that are too large, or that the real one lacks, and can choose the wrong order.", "r²SCAN's large moments on Mn made several metals' volumes over 5% too large in our tests."], "caution": "The crystal's structure or ground state is in some doubt; see the notes after the results.", "values": {"unscreened_plasma_energy_of_free_electrons_eV": 1.49, "polarisation_of_plasmon_and_onset": "along c", "lowest_plasmon_eV": 16.08, "interband_onset_eV": null, "reflectance_percent": {"450 nm": 43, "550 nm": 49, "633 nm": 47, "650 nm": 47}, "permittivity_at_633_nm": {"ε1": 8.8, "ε2": 18}, "interband_ε2": {"0.5 eV": 31, "0.75 eV": 26, "1 eV": 22, "1.25 eV": 17, "1.5 eV": 18, "2 eV": 19, "3 eV": 12, "5 eV": 9.2}, "colour_CIELAB": {"L*": 75, "a*": -2, "b*": 4, "C*": 5}, "sunlight_absorbed_by_an_opaque_piece_percent": 52, "daylight_through_a_10_nm_film_percent": 25, "width_of_hyperbolic_range_eV": null, "absorption_of_a_small_sphere_in_water_um2_per_um3": {"400 to 700 nm": 14, "700 to 1350 nm": 5.3}, "mean_interband_ε2_from_800_to_2500_nm": 22}, "structure": {"cell": {"a": 6.958, "c": 4.096}, "sites": [["Tm", "3f", 0.416, 0, 0], ["Mn", "3g", 0.7626, 0, 0.5], ["Ge", "1a", 0, 0, 0], ["Ge", "2d", "1/3", "2/3", 0.5]], "relaxed_in": "r²SCAN", "starting_structure": "a measured one from the Crystallography Open Database"}, "ground_state": {"method": "r²SCAN", "program": "our DFT code", "energy_above_hull_meV_per_atom": 13, "magnetic_order_without_4f_moments": "antiferromagnetic"}, "notes_on_the_results": {"notes": ["The free electrons' plasma energy is 1.49 eV (0.9 across c and 2.2 along c). The plasmon is given for light polarised along c, where the crystal conducts best. That polarisation's ε₁ first rises through zero at 0.64 eV, but with an ε₂ of 23 that is too damped to count as a plasmon. The lowest zero that is sharp, or has little loss, is the plasmon at 16.08 eV.", "For light polarised along c, the ε₂ of the transitions between bands is already over 1 at 0.3 eV, the lowest energy that is looked at, so no onset is given. A clear window, in which it stays under 1 just above the plasmon, is looked for only where the plasmon lies under 5 eV.", "At 633 nm, depending on the polarisation, the reflectance runs from 45 to 50%, a contrast of 5 points.", "The absorption of a small sphere of it in water has no strong, clear peak between 0.5 and 5 eV, but rises to 50 μm² per μm³ by 5 eV. The sphere's plasmon needs ε₁ near −3.5 and a small ε₂.", "From 4.91 eV to 5.29 eV, ε₁ is negative for one polarisation and positive for another, and that is the widest of several such stretches. But to count as hyperbolic it has to be larger in size than ε₂ in both, and no such range is 0.05 eV wide. Within that stretch it comes nearest at 5.12 eV, where ε is −0.07 + 9.0i across c and 0.67 + 9.5i along c.", "The order of its spins splits polarisations that the structure makes alike, so its contrast between polarisations and any hyperbolic range may owe something to that order, and aren't given as values.", "The remaining notes are on the crystal's structure and ground state.", "The crystal lies 13 meV per atom above another structure of this formula, a measured one (COD 1533959) in space group Pnma.", "In its magnetic order, a distortion strains the crystal by up to 1.4% and shifts atoms by up to 0.04 Å, which is averaged out in the structure that is given."]}, "run_times": {"this_property": ["Our DFT code, r²SCAN single point with independent-particle optics (18 atoms, 288 k-points, 160 empty bands, spin-polarised): 2.2 h on 16 vCPUs (AMD EPYC)."]}}